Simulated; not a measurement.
{"formula": "CrGeS3", "space_group": "R-3", "property": "relaxed structure and formation energy", "method": {"name": "r²SCAN+rVV10", "program": "dft", "known_error": "On layered crystals in our tests, it missed measured formation enthalpies by 0.08 eV per atom and volumes by 1.9% on average. Its competing phases and elements may have used one too. Put on one zero, their energies agreed within 0.13 meV per atom in nine of ten, but about one magnetic run in fifty ended in another state."}, "notes": ["A learned potential took the relaxation's first steps, and DFT finished it. No distortion of lower symmetry was looked for, except any that an order of spins or orbitals brings, so the crystal may be unstable against one.", "The hull is built from a list of measured and predicted phases of these elements, in the same method. Most of those were relaxed by a learned potential and then loosely by DFT, which in a few left the potential's cell as it was.", "In our tests the cohesive energies of 22 transition metals missed by 0.4 eV per atom on average, and a compound carries its elements' errors in proportion.", "Our list of phases has no other structure of this formula, so none was compared.", "Without a U, the gap in r²SCAN+rVV10 of a compound with moments on an open d shell can be several times too narrow.", "r²SCAN+rVV10 can choose the wrong magnetic order, or give one to a crystal that really has none."], "structure": {"cell": {"a": 5.987, "c": 18.722}, "sites": [["Cr", "6c", 0, 0, 0.1661], ["Ge", "6c", 0, 0, 0.4384], ["S", "18f", 0.0021, 0.3677, 0.4175]], "relaxed_in": "r²SCAN+rVV10", "before_relaxation": {"source": "a calculated one from the Alexandria database", "space_group": "R-3", "cell": {"a": 6.048, "c": 20.209}, "sites": [["Cr", "6c", 0, 0, 0.1664], ["Ge", "6c", 0, 0, 0.4424], ["S", "18f", 0.0009, 0.3699, 0.4244]]}}, "values": {"formation_energy_eV_per_atom": -0.68, "energy_above_hull_meV_per_atom": 30, "cohesive_energy_eV_per_atom": 4.09, "band_gap_eV": 1.77, "gap_is_direct": true, "least_direct_gap_eV": 1.77, "density_g_per_cm3": 3.79, "volume_Å3_per_atom": 19.37, "magnetic_order": "antiferromagnetic", "kind_of_order_is_decided_in_this_method": true, "net_moment_μB_per_formula_unit": 0.0, "dimensions_of_bonding": 2, "is_polar": false, "nearest_neighbours_Å": {"Ge–S": 2.23, "Cr–S": 2.45}, "neighbours": {"Cr": "6 S at 2.45 Å [CrS₆ octahedron, angles 84 to 101°]", "Ge": "3 S at 2.23 Å and 1 Ge at 2.31 Å [GeS₃, with angles of 117°]", "S": "1 Ge at 2.23 Å and 2 Cr at 2.45 Å"}, "shortest_distances_of_other_pairs_Å": {"Cr–Cr": 3.46, "Cr–Ge": 3.64}, "lowest_mixture_of_other_formulas": [{"formula": "Cr2S3", "space_group": "R-3", "share_of_atoms": 0.5, "formation_energy_eV_per_atom": -1.059, "structure_is_from": "the Materials Project"}, {"formula": "GeS2", "space_group": "I-42d", "share_of_atoms": 0.45, "formation_energy_eV_per_atom": -0.399, "structure_is_from": "the Materials Project"}, {"formula": "Ge", "share_of_atoms": 0.05}], "energy_above_that_mixture_meV_per_atom": 30}, "notes_on_the_results": {"notes": ["Through its 6 S, Cr shares edges with 3 Cr, and corners with 6 Ge. Through its 3 S, Ge shares corners with 6 Cr.", "The strongest bonds, judged by their lengths, form layers, and the shortest contact between those is S–S at 3.69 Å.", "The formation energy is relative to antiferromagnetic bcc Cr, diamond Ge and orthorhombic S₈.", "The band gap is direct, at a point near k = (0.2, 0.2, 1.3). Here k is in the reciprocal axes of the conventional cell."]}, "run_times": {"relaxation_and_ground_state": ["The learned potential PET-OMat, first guess at the structure, which DFT may not use (10 atoms): 11 s on 4 vCPUs (AMD EPYC).", "r²SCAN+rVV10 single point, 4 runs (10 atoms, 4×4×4 k-mesh): from 6 s (light settings) to 14 s (spin-polarised, light settings) on 4 vCPUs (AMD EPYC), summing to 39 s.", "r²SCAN+rVV10 single point, 14 runs (spin-polarised, light settings): from 4 s (20 atoms, 32 k-points) to 20 s (20 atoms, 128 k-points) on 16 vCPUs (AMD EPYC), summing to 2.1 min.", "r²SCAN+rVV10 relaxation, 5 runs (10 atoms, spin-polarised): from 5 s (4×4×4 k-mesh, 2 steps) to 13 s (4×4×4 k-mesh, 8 steps) on 16 vCPUs (AMD EPYC), summing to 52 s.", "r²SCAN+rVV10 single point with band energies, 3 runs (10 atoms, 200 k-points, spin-polarised): from 14 s (bands at 68 k-points) to 20 s (bands at 70 k-points) on 16 vCPUs (AMD EPYC), summing to 51 s.", "Together these used 64 vCPU-minutes."]}}